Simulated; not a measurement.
{"formula": "ZnAl2O4", "space_group": "Fd-3m", "property": "the elastic constants, and the bulk, shear and Young's moduli", "method": {"name": "small strains, starting from the crystal as relaxed in revPBE+D3", "program": "our DFT code", "run_in": "revPBE+D3", "as_run": ["Our DFT code strained the relaxed crystal, in revPBE+D3."], "in_general": "The cell is strained slightly along each independent direction, its atoms are relaxed, and the elastic constants are read from the stresses, in the ground state's own method and magnetic order. The moduli are Hill's means for a dense polycrystal at 0 K. They say how a perfect crystal gives at first, and nothing of when it yields or breaks. Our DFT code, VASP or ABINIT gives the forces and stresses, and our own scripts fit the constants to them. Outside our DFT code they also relax the atoms, and they correct VASP's stress for its cutoff."}, "notes": ["Our DFT code strained the relaxed crystal, in revPBE+D3."], "structure": {"origin_choice": 2, "cell": {"a": 8.115}, "sites": [["Zn", "8a", 0.125, 0.125, 0.125], ["Al", "16d", 0.5, 0.5, 0.5], ["O", "32e", 0.264, 0.264, 0.264]], "relaxed_in": "revPBE+D3", "starting_structure": "a measured one from the Crystallography Open Database"}, "values": {"bulk_modulus_in_GPa": 195, "shear_modulus_in_GPa": 100, "Young's_modulus_in_GPa": 257}, "notes_on_the_results": {"notes": ["Elastic constants in GPa (atoms relaxed under strains of about 1%): C₁₁ = 279, C₁₂ = 154, C₄₄ = 138.", "A polycrystal, by Hill's mean: bulk modulus 195 GPa, shear modulus 100 GPa, Young's modulus 257 GPa, Poisson's ratio 0.28."]}, "run_times": {"this_calculation": ["Our DFT code, revPBE+D3 relaxation in a fixed cell for the elastic constants, 3 runs (14 atoms, 5×5×5 k-mesh): from 2 s (1 step) to 21 s (5 steps) on 4 vCPUs (AMD EPYC), summing to 43 s."]}}